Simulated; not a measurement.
{"formula": "MgCd4Se5", "space_group": "R3m", "property": "a calculation that gave no result", "of": {"calculation": "a switching path"}, "method": {"name": "a switching path, for the crystal as relaxed in r²SCAN+rVV10", "program": "The DFT code for the ground state"}, "notes": ["The remaining notes are on the crystal's structure and ground state.", "The gap in r²SCAN+rVV10 is typically 20 to 30% too narrow, by our tests."], "structure": {"cell": {"a": 4.292, "c": 52.504}, "sites": [["Mg", "3a", 0, 0, 0], ["Cd", "3a", 0, 0, 0.1998], ["Cd", "3a", 0, 0, 0.3982], ["Cd", "3a", 0, 0, 0.6005], ["Cd", "3a", 0, 0, 0.7991], ["Se", "3a", 0, 0, 0.1495], ["Se", "3a", 0, 0, 0.3478], ["Se", "3a", 0, 0, 0.5503], ["Se", "3a", 0, 0, 0.7488], ["Se", "3a", 0, 0, 0.9512]], "relaxed_in": "r²SCAN+rVV10", "starting_structure": "a calculated one from the Alexandria database"}, "ground_state": {"method": "r²SCAN+rVV10", "program": "dft", "energy_above_hull_meV_per_atom": 7, "magnetic_order": "none"}, "notes_on_the_results": {"notes": ["The polarisation would be the change from a reference, a non-polar structure halfway to the reversed crystal, and each one that DFT was given couldn't be relaxed, or changed too far as it relaxed. The search found only far references, which take a large shear, or a shift of over 1.2 Å for some atom or 0.56 Å as a root mean square. A real crystal may well not switch by so long a route. Of three far references that were found, DFT was given only the nearest two."]}, "run_times": {"this_calculation": ["The learned potential PET-OMat, screening of polarisation-switching paths (10 atoms, 3 paths): 18 s on 4 vCPUs (AMD EPYC).", "r²SCAN+rVV10 relaxation, 6 runs (10 atoms): from 10 s (192 k-points, 2 steps) to 22 s (36 k-points, 14 steps) on 16 vCPUs (AMD EPYC), summing to 94 s.", "Together these used 26 vCPU-minutes."]}}